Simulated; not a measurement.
{"case": "W in place of Ni at the interface of NiGe(101) on Ge(111)", "method": "The results below are calculated by density functional theory, and not measured. Each follows the name of its functional. The learned potential PET-MAD relaxed 197 starting structures. From its lowest and undistorted sites, r²SCAN in our DFT code (PAW, 500 eV, Gaussian smearing of 0.1 eV) relaxed 14 to 0.02 eV/Å on a shifted 3×3 k-mesh, and gave the listed sites' values on 6×5. The slab has a dipole correction. Its two ends are held, at the distance that PET-MAD's relaxation or else the clean cell gave, unless r²SCAN's stress across it was over 0.3 GPa and so reset that. HSE06, also in our DFT code, ran on the whole cell at r²SCAN's structures. Its value is its difference from r²SCAN on 2×2, added to r²SCAN's. Taking that on 2×2 with another shift instead moves the energies and shifts that are given by up to 0.05 eV. For 3 of HSE06's sites our DFT code warned that a state with a gap or unpaired electrons might lie lower, which wasn't pursued. Band edges are the bulk crystal's in the same functional, placed in the cell by the potential at its atoms. For the lower density, only each region's lowest site, and any undistorted rival of a distorted one, were relaxed again by r²SCAN in a wider cell, with spin where they had it and values on 3×3. The meshes leave a change of under about 0.03 eV between the densities unresolved. A site has spin only where a moment is given. Nothing has spin–orbit coupling.", "check_against_measurements": "This method failed its check against measurements: r²SCAN missed 14 segregation and partition energies at silicides and germanides by 0.46 eV (root mean square), against 0.28 eV for guessing zero, though nearly all of those rest on one study each and about half weren't at equilibrium. Its shifts at the lowest site missed 22 measured changes in the effective barrier, mostly at unknown densities of dopant, by 0.26 eV, against 0.29 eV for guessing no change, and had the right sign for only 11 of the 15 that were 0.1 eV or more. No measurement tested the segregation energy from the semiconductor's interior, which site is lowest, the barriers themselves, or any value in HSE06 or at the lower density.", "numerical_checks": "In 24 cases at contacts, r²SCAN single points in VASP came within 0.08 eV of our DFT code's for one segregation energy each and any shift, and a finer k-mesh moved those by up to 0.04 eV. A longer search found no lower site for that energy but for a form of Se in Si that only a dense sheet can take. A slab thinner by a fifth moved four dopants' energies at one contact by up to 0.07 eV from the semiconductor's interior and 0.13 eV from the metal's.", "limits": "This is one ordered interface at 0 K, with one dopant atom in each cell. It has no steps, dislocations, vacancies, clusters or second phases, which can dominate a real sample, and nothing tests whether so much of the dopant would dissolve.", "interface": "Calculated figures here are r²SCAN's, unless another method is named. NiGe (MnP type, space group Pnma, with a = 5.31, b = 3.45 and c = 5.80 Å before straining) is laid with its (101) face on Ge(111), and its [1 0 −1] direction along the semiconductor's [1 0 −1]. The semiconductor has r²SCAN's own lattice, and the contact is strained to fit it, by +2.0% along that direction and +0.7% across it. That leaves it under a mean tension of 2.8 GPa, which a relaxed film lacks. That stress lowers a dopant's energy inside the contact by about 0.09 eV for each 5 Å³ that it adds, and does the opposite for one that shrinks the crystal. This orientation was picked because it fits a small cell, and needn't be the one in which a real film grows. The Ge ends in a plane of 4 Ge. The next plane has 4 Ge, and the one over it 4 Ni and 2 Ge. At the interface, 3 Ge lie off the contact's own sites, and are counted with it. The bonds from the semiconductor to the contact, up to 1.2 times the sum of the covalent radii, are 4 Ge–Ge of 2.43 to 2.53 Å. The slab has 30 Å of the semiconductor under 16 Å of the contact. The contact's far face is held on the strained crystal's sites, and is bare. Hydrogen closes every bond of the semiconductor's far face. The learned potential PET-MAD searched over where each crystal ends and how the two lie, with single atoms of Ni and Ge added or removed, and r²SCAN relaxed 10 of its lowest structures. The lowest of those was taken. Short anneals with that potential then found no lower arrangement of the same atoms, and in r²SCAN another is only 0.17 eV higher. The search may have missed a lower structure, and kept only abrupt ones, so any mixing or further reaction of the two crystals is left out. The structure wasn't compared with a measured one.", "definitions": "The segregation energy is that of the cell with W on the lowest site found at the interface, less that with it on the lowest found in one side's interior, both in place of Ni. It is negative where the dopant prefers the interface, which reaches from about 3.3 Å under the boundary to 3.7 Å over it. The boundary is the height at which Ge, below, meets NiGe. The energies in sites count from that lowest site at the interface. Every cell is neutral and has one dopant, so in an interior too the dopants form a sheet. Its carriers can pass to the other side, 1 to 2 nm away, so that reference isn't a bulk crystal's at a set Fermi level. The shift is the doped cell's barrier for electrons less the clean cell's, from the electrostatic potential at the deep atoms of each side, so that it includes any band bending in the first 1 to 2 nm. The barrier for holes changes by as much the other way. A barrier lies between the Fermi level and a band edge of bulk Ge, and is negative where the Fermi level is in that band. W was also tried in place of Ge or as an interstitial, with DFT only where the potential put that near the lowest. Sites that replace different atoms are compared at the chemical potentials that the crystals Ge and NiGe set.", "warnings": ["HSE06 had a coarse k-mesh here, on which other contacts' shifts were up to about 0.1 eV off."], "dopant_density_in_1e14_per_cm2": 1.79, "segregation_energy_eV": {"from the interior of NiGe": {"r2SCAN": -0.61, "HSE06": -0.56}}, "electron_barrier_shift_eV": {"r2SCAN": 0.05, "HSE06": 0.13}, "lowest_site_at_the_interface": {"relaxed_in": "r2SCAN", "place": "the second atomic layer of NiGe", "sort": "in place of Ni", "height_over_the_boundary_A": 2.4, "neighbours": "7 Ge at 2.50 to 2.64 Å and 2 Ni at 2.91 to 2.94 Å", "replaces_atom": 89}, "barriers_eV": {"r2SCAN": {"clean": {"for electrons": 0.25, "for holes": 0.11}, "doped": {"for electrons": 0.3, "for holes": 0.06}}, "HSE06": {"clean": {"for electrons": 0.46, "for holes": 0.29}, "doped": {"for electrons": 0.59, "for holes": 0.16}}}, "at_a_lower_density_in_r2SCAN": {"dopant_density_in_1e14_per_cm2": 0.9, "segregation_energy_eV": {"from the interior of NiGe": -0.64}, "electron_barrier_shift_eV": 0.02, "neighbours_at_the_interface": "7 Ge at 2.50 to 2.63 Å and 2 Ni at 2.91 to 3.02 Å"}, "over_all_sorts_of_site_in_r2SCAN": {"lowest_sort": {"at the interface": "in place of Ni", "inside Ge": "in place of Ge", "inside NiGe": "in place of Ni"}, "segregation_energy_eV": {"from the interior of Ge": -2.7, "from the interior of NiGe": -0.61}, "electron_barrier_shift_eV": 0.05}, "sites": [{"relaxed_in": "r2SCAN", "place": "the interior of Ge", "sort": "in place of Ge", "height_over_the_boundary_A": -15.1, "neighbours": "4 Ge at 2.48 to 2.49 Å", "replaces_atom": 33, "moment_muB": {"r2SCAN": 2.0}, "counts_as_the_interface": false, "energy_eV": {"r2SCAN": 2.7}}, {"relaxed_in": "r2SCAN", "place": "the second atomic layer of NiGe", "sort": "in place of Ni", "height_over_the_boundary_A": 2.4, "neighbours": "8 Ge at 2.51 to 2.82 Å and 2 Ni at 2.96 to 3.02 Å", "replaces_atom": 88, "moved_off_that_site_A": 0.5, "largest_move_of_another_atom_A": 0.7, "counts_as_the_interface": true, "energy_eV": {"r2SCAN": 0.39}, "electron_barrier_shift_eV": {"r2SCAN": 0.05}}, {"relaxed_in": "r2SCAN", "place": "the second atomic layer of NiGe", "sort": "in place of Ni", "height_over_the_boundary_A": 2.4, "neighbours": "8 Ge at 2.52 to 3.17 Å and 2 Ni at 2.92 to 2.96 Å", "replaces_atom": 101, "counts_as_the_interface": true, "energy_eV": {"r2SCAN": 0.08, "HSE06": 0.03}, "electron_barrier_shift_eV": {"r2SCAN": 0.06, "HSE06": 0.13}}, {"relaxed_in": "r2SCAN", "place": "the second atomic layer of NiGe", "sort": "in place of Ni", "height_over_the_boundary_A": 2.4, "neighbours": "7 Ge at 2.50 to 2.64 Å and 2 Ni at 2.91 to 2.94 Å", "replaces_atom": 89, "counts_as_the_interface": true, "energy_eV": {"r2SCAN": 0.0, "HSE06": 0.0}, "electron_barrier_shift_eV": {"r2SCAN": 0.05, "HSE06": 0.13}}, {"relaxed_in": "r2SCAN", "place": "the interior of NiGe", "sort": "in place of Ni", "height_over_the_boundary_A": 9.1, "neighbours": "6 Ge at 2.43 to 2.61 Å and 4 Ni at 2.80 to 2.88 Å", "replaces_atom": 134, "counts_as_the_interface": false, "energy_eV": {"r2SCAN": 0.64}}, {"relaxed_in": "r2SCAN", "place": "the interior of NiGe", "sort": "in place of Ni", "height_over_the_boundary_A": 9.1, "neighbours": "6 Ge at 2.44 to 2.60 Å and 4 Ni at 2.79 to 2.81 Å", "replaces_atom": 114, "counts_as_the_interface": false, "energy_eV": {"r2SCAN": 0.61, "HSE06": 0.56}}], "change_in_an_electrons_potential_energy": {"about": "In r²SCAN, with the dopant on that lowest site: the median over the other atoms in slices of 4 Å, against the deep atoms of Ge.", "height_over_the_boundary_A": [-30, -26, -21, -18, -15, -10, -6, -2, 2, 6, 10, 14, 17], "eV": [0.0, 0.0, 0.0, 0.0, 0.01, 0.01, 0.03, 0.07, 0.13, 0.01, -0.04, -0.06, -0.06]}, "structures": {"about": "Cartesian positions in Å, both relaxed in r²SCAN. The doped one has the lowest site at the interface, and began from PET-MAD's relaxed structure. Atoms count from 1.", "cell": [[0.0, 6.9508, 0.0], [-8.0261, 0.0, 0.0], [0.0, 0.0, 62.732]], "boundary_z": 39.51, "held_atoms": [1, 2, 7, 8, 13, 14, 19, 20, 25, 26, 27, 28, 125, 126, 127, 128, 129, 130, 131, 132, 145, 146, 147, 148, 149, 150, 151, 152], "clean": ["Ge -0.006 2.322 8.041", "Ge -6.026 3.480 8.822", "Ge -6.026 3.482 11.270", "Ge -4.020 4.640 12.090", "Ge -4.020 4.641 14.545", "Ge -2.014 5.799 15.365", "Ge -2.013 5.797 8.042", "Ge -0.006 0.005 8.822", "Ge -0.007 0.007 11.270", "Ge -6.026 1.164 12.090", "Ge -6.027 1.165 14.545", "Ge -4.020 2.323 15.365", "Ge -4.019 2.322 8.041", "Ge -2.013 3.480 8.822", "Ge -2.013 3.482 11.270", "Ge -0.007 4.640 12.090", "Ge -0.007 4.641 14.545", "Ge -6.027 5.799 15.365", "Ge -6.026 5.797 8.043", "Ge -4.019 0.005 8.822", "Ge -4.020 0.007 11.270", "Ge -2.013 1.164 12.090", "Ge -2.014 1.165 14.545", "Ge -0.007 2.323 15.365", "H -0.006 2.323 6.500", "H -2.013 5.798 6.501", "H -4.019 2.323 6.500", "H -6.025 5.798 6.502", "Ge -2.014 5.800 17.823", "Ge -0.008 0.007 18.643", "Ge -0.009 0.008 21.101", "Ge -6.028 1.166 21.921", "Ge -6.029 1.167 24.379", "Ge -4.024 2.325 25.202", "Ge -4.026 2.326 27.661", "Ge -2.019 3.484 28.479", "Ge -2.022 3.485 30.938", "Ge -0.024 4.648 31.765", "Ge -0.035 4.649 34.227", "Ge -6.049 5.809 35.017", "Ge -4.021 2.324 17.822", "Ge -2.015 3.482 18.642", "Ge -2.015 3.483 21.100", "Ge -0.008 4.640 21.918", "Ge -0.008 4.641 24.375", "Ge -6.029 5.799 25.196", "Ge -6.030 5.801 27.653", "Ge -4.020 6.952 28.466", "Ge -4.017 6.949 30.920", "Ge -2.023 1.163 31.747", "Ge -2.025 1.165 34.204", "Ge -8.017 2.300 34.956", "Ge -6.027 5.800 17.823", "Ge -4.021 0.007 18.643", "Ge -4.021 0.008 21.102", "Ge -2.015 1.166 21.922", "Ge -2.016 1.168 24.381", "Ge -0.009 2.325 25.202", "Ge -0.009 2.327 27.662", "Ge -6.031 3.489 28.486", "Ge -6.033 3.493 30.948", "Ge -4.021 4.641 31.777", "Ge -4.027 4.644 34.248", "Ge -2.035 5.823 35.089", "Ge -0.008 2.324 17.822", "Ge -6.027 3.482 18.642", "Ge -6.027 3.483 21.099", "Ge -4.021 4.640 21.920", "Ge -4.022 4.642 24.378", "Ge -2.013 5.799 25.195", "Ge -2.012 5.799 27.651", "Ge -0.009 0.008 28.477", "Ge -0.008 0.012 30.936", "Ge -6.013 1.166 31.733", "Ge -6.000 1.164 34.180", "Ge -4.014 2.322 35.071", "Ge -6.078 5.811 37.467", "Ge -4.112 6.954 38.382", "Ge -7.964 0.063 40.927", "Ge -7.977 2.307 37.386", "Ge -6.030 3.505 38.293", "Ge -6.641 3.555 40.667", "Ge -2.027 5.845 37.581", "Ge -8.029 0.047 38.395", "Ge -4.671 0.061 40.806", "Ge -4.017 2.326 37.555", "Ge -1.082 3.547 40.487", "Ni -2.275 0.048 42.205", "Ni -6.304 1.597 42.041", "Ni -5.006 1.842 44.483", "Ni -0.967 0.069 44.593", "Ge -3.334 0.061 44.388", "Ge -0.701 1.762 42.848", "Ge -3.906 1.905 42.314", "Ge -6.565 0.069 43.839", "Ni -6.703 0.063 46.106", "Ni -2.711 1.747 46.065", "Ge -5.125 1.802 46.818", "Ge -0.359 1.810 46.152", "Ni -2.264 3.545 42.375", "Ni -6.302 5.488 42.055", "Ni -5.013 5.233 44.486", "Ni -0.892 3.533 44.528", "Ge -3.278 3.539 44.563", "Ge -0.687 5.313 42.870", "Ge -3.919 5.167 42.320", "Ge -6.562 3.535 43.627", "Ni -6.707 3.538 46.000", "Ni -2.712 5.328 46.067", "Ge -5.127 5.274 46.819", "Ge -0.361 5.267 46.146", "Ge -1.939 3.469 38.216", "Ni -1.386 1.806 48.410", "Ni -5.403 0.063 48.461", "Ge -7.751 0.062 48.330", "Ge -2.991 0.062 47.696", "Ni -3.100 0.062 49.995", "Ni -7.123 1.804 49.917", "Ni -5.828 1.801 52.296", "Ni -1.772 0.061 52.331", "Ge -4.134 0.062 52.246", "Ge -1.509 1.803 50.728", "Ge -4.775 1.804 50.064", "Ge -7.402 0.062 51.544", "Ni -7.453 0.061 53.860", "Ni -3.458 1.799 53.819", "Ni -2.141 1.799 56.191", "Ni -6.135 0.061 56.232", "Ge -0.462 0.061 56.109", "Ge -5.868 1.799 54.613", "Ge -1.105 1.799 53.941", "Ge -3.726 0.061 55.438", "Ni -1.385 5.270 48.410", "Ni -5.388 3.538 48.443", "Ge -7.731 3.538 48.306", "Ge -2.971 3.538 47.657", "Ni -3.096 3.537 49.983", "Ni -7.122 5.270 49.917", "Ni -5.828 5.273 52.295", "Ni -1.773 3.537 52.336", "Ge -4.132 3.537 52.239", "Ge -1.509 5.271 50.727", "Ge -4.775 5.271 50.064", "Ge -7.409 3.537 51.545", "Ni -7.453 3.537 53.860", "Ni -3.458 5.274 53.819", "Ni -2.141 5.274 56.191", "Ni -6.135 3.537 56.232", "Ge -0.462 3.537 56.109", "Ge -5.868 5.274 54.613", "Ge -1.105 5.274 53.941", "Ge -3.726 3.537 55.438"], "doped": ["Ge -0.006 2.322 8.033", "Ge -6.026 3.480 8.814", "Ge -6.022 3.472 11.259", "Ge -4.015 4.628 12.076", "Ge -4.012 4.620 14.529", "Ge -2.005 5.776 15.347", "Ge -2.013 5.797 8.034", "Ge -0.006 0.005 8.814", "Ge -0.002 -0.004 11.259", "Ge -6.021 1.153 12.077", "Ge -6.018 1.145 14.530", "Ge -4.011 2.301 15.347", "Ge -4.019 2.322 8.033", "Ge -2.012 3.480 8.814", "Ge -2.009 3.472 11.259", "Ge -0.002 4.628 12.076", "Ge 0.001 4.620 14.530", "Ge -6.018 5.776 15.347", "Ge -6.026 5.797 8.034", "Ge -4.019 0.005 8.814", "Ge -4.015 -0.004 11.259", "Ge -2.008 1.152 12.077", "Ge -2.005 1.145 14.530", "Ge 0.002 2.301 15.347", "H -0.006 2.323 6.492", "H -2.013 5.798 6.493", "H -4.019 2.323 6.492", "H -6.025 5.798 6.493", "Ge -2.002 5.768 17.802", "Ge 0.005 -0.026 18.619", "Ge 0.008 -0.034 21.075", "Ge -6.011 1.123 21.892", "Ge -6.008 1.115 24.347", "Ge -4.002 2.270 25.167", "Ge -4.000 2.260 27.624", "Ge -1.993 3.416 28.441", "Ge -1.993 3.406 30.897", "Ge 0.009 4.567 31.717", "Ge 0.003 4.559 34.175", "Ge -6.012 5.736 34.944", "Ge -4.008 2.293 17.801", "Ge -2.001 3.449 18.619", "Ge -1.998 3.441 21.075", "Ge 0.009 4.597 21.891", "Ge 0.013 4.588 24.346", "Ge -6.008 5.747 25.163", "Ge -6.005 5.739 27.618", "Ge -3.993 6.888 28.433", "Ge -3.987 6.874 30.886", "Ge -1.993 1.086 31.717", "Ge -1.989 1.076 34.177", "Ge -7.979 2.216 34.930", "Ge -6.015 5.768 17.802", "Ge -4.008 -0.026 18.620", "Ge -4.005 -0.034 21.075", "Ge -1.998 1.122 21.893", "Ge -1.995 1.114 24.349", "Ge 0.012 2.270 25.167", "Ge 0.014 2.262 27.623", "Ge -6.006 3.423 28.438", "Ge -6.005 3.417 30.893", "Ge -3.996 4.559 31.724", "Ge -4.000 4.549 34.189", "Ge -2.006 5.714 35.020", "Ge 0.005 2.293 17.802", "Ge -6.014 3.449 18.619", "Ge -6.011 3.441 21.074", "Ge -4.004 4.597 21.893", "Ge -4.001 4.589 24.349", "Ge -1.992 5.744 25.164", "Ge -1.987 5.734 27.619", "Ge 0.016 -0.056 28.443", "Ge 0.021 -0.064 30.902", "Ge -5.983 1.096 31.688", "Ge -5.964 1.093 34.134", "Ge -3.977 2.237 35.044", "Ge -6.035 5.728 37.387", "Ge -4.042 6.820 38.306", "Ge -8.080 0.061 40.806", "Ge -7.943 2.185 37.364", "Ge -5.988 3.429 38.199", "Ge -6.507 3.776 40.566", "Ge -1.992 5.683 37.495", "Ge -8.025 -0.099 38.308", "Ge -4.586 0.057 40.715", "Ge -3.961 2.214 37.539", "Ge -0.942 3.567 40.522", "Ni -2.266 0.125 42.177", "W -6.317 1.610 41.891", "Ni -4.950 1.866 44.453", "Ni -1.007 0.077 44.609", "Ge -3.346 0.072 44.347", "Ge -0.700 1.821 42.894", "Ge -3.854 2.013 42.206", "Ge -6.582 0.122 43.881", "Ni -6.736 0.061 46.141", "Ni -2.745 1.752 46.055", "Ge -5.153 1.823 46.783", "Ge -0.378 1.837 46.136", "Ni -2.204 3.594 42.403", "Ni -6.268 5.627 42.034", "Ni -5.019 5.254 44.504", "Ni -0.911 3.600 44.581", "Ge -3.278 3.573 44.548", "Ge -0.670 5.370 42.833", "Ge -3.885 5.203 42.315", "Ge -6.566 3.598 43.611", "Ni -6.724 3.586 46.003", "Ni -2.735 5.347 46.064", "Ge -5.135 5.289 46.829", "Ge -0.392 5.301 46.178", "Ge -1.879 3.332 38.245", "Ni -1.406 1.830 48.412", "Ni -5.420 0.096 48.457", "Ge -7.777 0.077 48.344", "Ge -3.009 0.080 47.697", "Ni -3.106 0.063 49.995", "Ni -7.130 1.817 49.924", "Ni -5.829 1.804 52.295", "Ni -1.777 0.068 52.336", "Ge -4.137 0.064 52.245", "Ge -1.518 1.810 50.729", "Ge -4.777 1.813 50.063", "Ge -7.408 0.072 51.544", "Ni -7.453 0.061 53.860", "Ni -3.458 1.799 53.819", "Ni -2.141 1.799 56.191", "Ni -6.135 0.061 56.232", "Ge -0.462 0.061 56.109", "Ge -5.868 1.799 54.613", "Ge -1.105 1.799 53.941", "Ge -3.726 0.061 55.438", "Ni -1.418 5.279 48.429", "Ni -5.408 3.533 48.439", "Ge -7.748 3.549 48.304", "Ge -2.998 3.549 47.652", "Ni -3.098 3.549 49.981", "Ni -7.136 5.279 49.924", "Ni -5.831 5.281 52.296", "Ni -1.781 3.539 52.343", "Ge -4.137 3.542 52.238", "Ge -1.517 5.277 50.740", "Ge -4.789 5.280 50.050", "Ge -7.412 3.544 51.548", "Ni -7.453 3.537 53.860", "Ni -3.458 5.274 53.819", "Ni -2.141 5.274 56.191", "Ni -6.135 3.537 56.232", "Ge -0.462 3.537 56.109", "Ge -5.868 5.274 54.613", "Ge -1.105 5.274 53.941", "Ge -3.726 3.537 55.438"]}, "run_times": ["r²SCAN relaxation in our DFT code, 18 runs (152 to 153 atoms): 442 to 1,101 s each on 16 vCPUs (AMD EPYC).", "search of the dopant's sites with the learned potential PET-MAD (152 atoms): 392 s on 16 vCPUs (Intel Xeon).", "r²SCAN single point in our DFT code, 10 runs (2 to 152 atoms): 5 to 219 s each on 16 vCPUs (AMD EPYC).", "r²SCAN single point in our DFT code, 10 runs (152 to 304 atoms): 239 to 513 s each on 32 vCPUs (AMD EPYC).", "r²SCAN relaxation in our DFT code, 4 runs (152 to 304 atoms): 774 to 1,024 s each on 32 vCPUs (AMD EPYC).", "r²SCAN single point in our DFT code (152 atoms): 716 s on 60 vCPUs (Intel Xeon).", "HSE06 single point in our DFT code, 8 runs (152 atoms): 239 to 471 s each on 32 vCPUs (AMD EPYC).", "r²SCAN band edges of a bulk crystal in our DFT code, 2 runs (2 atoms): 6 to 7 s each on 16 vCPUs (AMD EPYC).", "HSE06 band edges of a bulk crystal in our DFT code (2 atoms): 9 s on 16 vCPUs (AMD EPYC)."]}